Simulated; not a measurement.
{"formula": "Y2Ti2O7", "space_group": "Fd-3m", "property": "the elastic constants, and the bulk, shear and Young's moduli", "method": {"name": "small strains, starting from the crystal as relaxed in revTPSS", "program": "VASP 6.6.1", "run_in": "revTPSS", "as_run": ["VASP strained the relaxed crystal, in revTPSS."], "in_general": "The cell is strained slightly along each independent direction, its atoms are relaxed, and the elastic constants are read from the stresses, in the ground state's own method and magnetic order. The moduli are Hill's means for a dense polycrystal at 0 K. They say how a perfect crystal gives at first, and nothing of when it yields or breaks. Our DFT code, VASP or ABINIT gives the forces and stresses, and our own scripts fit the constants to them. Outside our DFT code they also relax the atoms, and they correct VASP's stress for its cutoff."}, "notes": ["VASP strained the relaxed crystal, in revTPSS."], "values": {"bulk_modulus_in_GPa": 193, "shear_modulus_in_GPa": 105, "Young's_modulus_in_GPa": 267}, "structure": {"origin_choice": 2, "cell": {"a": 10.117}, "sites": [["Y", "16c", 0, 0, 0], ["Ti", "16d", 0.5, 0.5, 0.5], ["O", "8a", 0.125, 0.125, 0.125], ["O", "48f", 0.4199, 0.125, 0.125]], "relaxed_in": "revTPSS", "starting_structure": "a measured one from the Crystallography Open Database"}, "notes_on_the_results": {"notes": ["Elastic constants in GPa (atoms relaxed under strains of about 1%): C₁₁ = 342, C₁₂ = 119, C₄₄ = 101.", "A polycrystal, by Hill's mean: bulk modulus 193 GPa, shear modulus 105 GPa, Young's modulus 267 GPa, Poisson's ratio 0.27."]}, "run_times": {"this_calculation": ["The learned potential PET-OMat, finite-difference Hessian to precondition DFT's relaxation, 2 runs (22 atoms): 9 s each on 4 vCPUs (AMD EPYC).", "VASP, revTPSS relaxation in a fixed cell for the elastic constants, 2 runs (22 atoms, 4×4×4 k-mesh, 2 steps): 10 to 12 min each on 16 vCPUs (AMD EPYC).", "Together these used 6.0 vCPU-hours."]}}